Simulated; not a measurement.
{"formula": "AgVO3·H2O", "space_group": "Pnma", "property": "point defect", "of": {"defect": "Cl on O's site", "site": ["O", "4c", 0.1995, 0.25, 0.2282]}, "method": {"name": "r²SCAN+rVV10 supercell at one k-point, searched from several starting structures in PBEsol, relaxed in VASP, given its energies by single points in our DFT code, corrected for its size, and set against HSE06's band edges", "program": "VASP 6.6.1 for the supercells' structures, with our DFT code for their energies, our DFT code for the band edges and the permittivity, and pydefect 0.10.1 for the correction", "known_error": "Twenty donors' levels were 0.15 eV from measured ones on average, but the seven deeper than 0.1 eV were 0.4 off and the worst 1.4; formation energies were 0.5 eV off for Schottky and Frenkel pairs, nearly all in halides, and a like calculation of neutral oxygen vacancies was 0.8 eV off. All those tests but the oxygen vacancies' had VASP's energies for the supercells, and not our DFT code's. The cells weren't relaxed again in our DFT code, which would usually change the energies only slightly. A capture's relaxation and emission peak are more sensitive to that."}, "notes": ["Only the nearest neighbours are listed, so longer bonds may be left out. In such a compound of V, HSE06's gap may be too wide as well as too narrow, and the levels' depths err with it. The edges' error also passes into the formation energies of charged states, and of those with a shallow or localised carrier.", "The remaining notes are on the crystal's structure and ground state.", "r²SCAN+rVV10 puts Cu's and Ag's filled d levels too high, so such a compound's gap is typically 0.8 to 1.5 eV too narrow, and can close."], "caution": "Some of these results are doubtful; see the notes after them.", "structure": {"cell": {"a": 6.565, "b": 3.69, "c": 15.382}, "sites": [["Ag", "4c", 0.0861, 0.25, 0.0941], ["V", "4c", 0.3804, 0.25, 0.9387], ["O", "4c", 0.0842, 0.25, 0.4685], ["O", "4c", 0.1243, 0.25, 0.9453], ["O", "4c", 0.1995, 0.25, 0.2282], ["O", "4c", 0.4513, 0.25, 0.8372], ["H", "8d", 0.1427, 0.0449, 0.2608]], "relaxed_in": "r²SCAN+rVV10", "starting_structure": "a measured one from the Crystallography Open Database"}, "values": {"host_band_gap_eV": 3.33, "stable_charges": [1, 0], "further_charges_may_be_stable": true, "transition_levels": [{"charges": "+1/0", "above_valence_band_eV": 1.94, "below_conduction_band_eV": 1.39}], "formation_energy_with_fermi_level_at_valence_band_top_eV": {"+1": -0.71, "0": 1.23}, "formation_energy_with_fermi_level_in_mid_gap_eV": 0.96, "growth_for_these_energies": {"favours_the_defect": "most", "chemical_potentials_from_elements_at_0_K_eV": {"Cl": -1.35, "O": -1.13}, "in_equilibrium_with": ["the phases into which the crystal would decompose, in its place", "elemental Ag", "solid AgVO₃ from the Materials Project", "solid AgCl from the Materials Project", "solid Ag₂V₄O₁₁ from the Materials Project"]}, "unpaired_electrons": {"+1": 0, "0": 1}, "capture_of_a_carrier": {"charge_before": 0, "captures": "hole", "zero_phonon_line_eV": 1.94, "relaxation_energy_eV": 0.6, "mean_phonon_energy_meV": 107, "huang_rhys_factor": null, "classical_barrier_to_nonradiative_capture_eV": 0.75, "emission_peak_if_radiative_eV": 1.34, "emission_width_at_300_K_eV": 0.61}}, "ground_state": {"method": "r²SCAN+rVV10", "program": "our DFT code", "energy_above_hull_meV_per_atom": 57, "magnetic_order": "none"}, "notes_on_the_results": {"notes": ["Charges from +1 to −1 were calculated, in a supercell of 128 atoms whose images lie 9.9 Å apart. There, at one mean-value k-point, away from Γ, VASP relaxed twelve defect structures with PBEsol, and then, with r²SCAN+rVV10, the best at each charge that the defect held. A relaxation stops, often at its first step in the second functional, once it is predicted to gain under 4 meV more in the first or 8 meV in the second, and that gain is counted. One that runs out of steps may have up to 50 meV left. The size correction (after Kumagai and Oba) uses a static permittivity taken as 6.3 to 14.6 by axis. In our DFT code's perturbation theory with r²SCAN a polar vibration is too near zero in frequency to fix the permittivity, and that vibration is taken as real and very soft. Of three sites it is on the one that is lowest at a charge of +1, by 0.25 and 0.53 eV in PBEsol. Its other charges were started only there, and on another site its levels may differ. Of the four sites that O has, only three were calculated.", "Aligned by the mean electrostatic potential, HSE06's valence-band top lies 0.73 eV below r²SCAN+rVV10's, and its conduction-band bottom 0.57 eV above r²SCAN+rVV10's, whose gap is 2.04 eV with the supercell's settings. Unless it is said below, a deep level stays put while those edges move, so its depth changes by that edge's shift.", "The formation energies and levels are from single points in our DFT code with r²SCAN+rVV10, at the same k-point, on the structures that VASP relaxed: the perfect cell's and the defect's at charges of +1, 0 and −1. The elements' energies are our DFT code's too, as the chemical potentials are. The structures, the spins, the orbitals that decide which states count and the relaxation that follows a capture are VASP's. So are r²SCAN's own gap and band edges above, and the energy by which the perfect crystal traps a carrier, which therefore compares only roughly with the energies here.", "It isn't clear whether one of its orbitals shifts with a band edge from r²SCAN to HSE06, which leaves its acceptor level (between 2.76 and 3.33 eV above the valence-band top) unsettled.", "At a charge of +1, it has 2 H at 1.86 Å and 1 Ag at 2.42 Å, where O had 2 H at 0.98 Å and 1 Ag at 2.19 Å, and lies 0.3 Å off the site, and 2 H atoms have moved 0.7 Å away from the defect's site. At a charge of 0, with one unpaired electron and 78% of the atoms' spin on two V, it has 2 H at 1.99 Å and 1 Ag at 2.38 Å, where O had 2 H at 0.98 Å and 1 Ag at 2.19 Å, and 2 H atoms have moved 0.9 Å away from the defect's site. At a charge of −1, it has 2 H at 2.08 Å and 1 Ag at 2.36 Å, where O had 2 H at 0.98 Å and 1 Ag at 2.19 Å, and 2 H atoms have moved 1.0 to 1.1 Å away from the defect's site.", "These energies put the crystal 57 meV per atom above its competing phases of other formulas, so it is taken as level with them, which narrows the chemical potentials' range or fixes them.", "At a charge of 0 the defect can capture a hole from the valence-band top, which frees 1.94 eV. The atoms then move, by 6.4 amu^½ Å in mass-weighted distance, and give 0.60 eV to phonons, so the emission peaks at 1.34 eV. Of that relaxation, 0.18 eV is the correction for the cell's size, mostly for the ions' polarisation beyond it. The motion and its forces are only those within the cell. By the forces that set off that motion, the phonons' mean energy is 107 meV, and so the Huang–Rhys factor is 5.6. That makes the band 0.60 eV wide at half its height in the cold, and 0.61 eV at 300 K. The two states' parabolas cross 0.75 eV up, which is the classical barrier to capture without light. Any error in HSE06's gap passes into these energies. Stiff modes rule the phonons' mean energy, and far softer ones the atoms' motion, so that Huang–Rhys factor can't be trusted. The hole is taken from its band's edge, though by this method it first traps itself in this crystal, by 0.59 eV, which would lower the zero-phonon line by as much. In our tests in GaN, this method's emission peaks were 0.15 to 0.9 eV too low.", "The energy at a charge of −1 turns on whether one of its orbitals shifts with a band edge from r²SCAN to HSE06, so neither that nor its levels are settled. Whether a charge more negative than 0 is stable isn't known, since that turns on an energy that this method can't give.", "These numbers aren't settled, and are only for information. With the Fermi level at the valence-band top, the formation energy came out at 3.99 eV at a charge of −1. Counted from the valence-band top, the runs put the level (0/−1) at 2.76 eV.", "Cl₂, H₂ and O₂ are taken as no richer than at 1000 K and 1 bar, and all else is at 0 K. With the Fermi level less than 0.71 eV above the valence-band top its energy is below zero, so it would form until it had pushed the Fermi level back. No growth is in equilibrium with so unstable a crystal. Its own atoms' chemical potentials are on average 0.06 eV higher than those that are used, and one element's may be many times that, which would shift the formation energies, but not the levels. The supercell's shape and volume were held, and the strain around this Cl reaches its images, so the formation energies may be too high or too low.", "The remaining notes are on the crystal's structure and ground state.", "The crystal's relaxation moved far from the starting structure.", "Its volume ends 9% smaller and its cell's a ends 8% shorter than in the measured structure from which it began. The calculation leaves out thermal and zero-point expansion."]}, "run_times": {"this_property": ["Our DFT code, r²SCAN single point (32 atoms, 24 k-points): 12 s on 4 vCPUs (AMD EPYC).", "Our DFT code, r²SCAN single point (32 atoms, 108 k-points): 17 s on 16 vCPUs (AMD EPYC).", "Our DFT code, r²SCAN single point with band energies, 3 runs (32 atoms, 24 k-points): from 10 s (bands at 25 k-points) to 14 s (bands at 36 k-points) on 16 vCPUs (AMD EPYC), summing to 38 s.", "Our DFT code, HSE06 single point with band energies (32 atoms, 24 k-points, bands at 3 k-points): 2.7 min on 16 vCPUs (AMD EPYC).", "Our DFT code, r²SCAN single point with band energies (32 atoms, 64 k-points, bands at 4 k-points): 9 s on 16 vCPUs (AMD EPYC).", "Our DFT code, r²SCAN DFPT Γ-point phonons, permittivity and Born charges with their ground state (32 atoms, 40 k-points, further k-points of its own for the field's response): 76 s on 16 vCPUs (AMD EPYC).", "pydefect, finite-size charge corrections, 14 runs: 2 to 4 s each on 4 vCPUs (AMD EPYC), summing to 40 s.", "Our DFT code, r²SCAN+rVV10 single point, 4 runs (128 atoms, 1 k-point): from 43 s (charged cell) to 6.5 min (spin-polarised) on 4 vCPUs (Intel Xeon), summing to 9.6 min.", "Our DFT code, r²SCAN+rVV10 single point with band energies (32 atoms, 64 k-points, bands at 4 k-points): 48 s on 4 vCPUs (Intel Xeon).", "Its runs, timed or not, include those on the perfect crystal, and any on an element, but not those behind its hull of competing phases."]}}